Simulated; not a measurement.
{"formula": "Ba3CrHf2O9", "space_group": "C2/m", "property": "electric field gradients and quadrupole couplings", "method": {"name": "r²SCAN+U (U = 1 eV on Cr)", "program": "dft", "known_error": "In our tests on 74 crystals, none a known magnet or with a U, 83 quadrupole couplings lay typically 10% from the measured ones, but small ones can be far off, and in four salts with nearly degenerate d orbitals Fe's Mössbauer splittings were mostly 1.6 to 3 times too large."}, "notes": ["The gradients are for atoms at rest. Vzz is the tensor's principal value of largest size. A coupling is the size of eQVzz/h, for the isotope's tabulated quadrupole moment Q (Stone, IAEA, INDC(NDS)-0833, 2021). A site's number counts its element's sites in the structure's order.", "Spin–orbit coupling is left out, which can move the gradients at and beside Hf. In our tests it moved some heavy elements' by next to nothing, and Bi's in Bi₂Se₃ by over half.", "The gradients are those of the magnetic state, whose order, uneven filling of the orbitals or slight distortion can give a site a gradient or an asymmetry that the structure's symmetry forbids. Where it makes a site's atoms differ, the largest is given. An NQR line leaves out the hyperfine field of that order, which would split it.", "The remaining notes are on the crystal's structure and ground state.", "r²SCAN+U can choose the wrong magnetic order, or give one to a crystal that really has none.", "With a U, an order of the d orbitals can distort a crystal far more than it really does."], "caution": "Some of these results are doubtful; see the notes after them.", "values": {"sites": {"Ba1": {"Vzz_1e21_V_per_m2": 1.64, "asymmetry": 0.74, "isotope": "137Ba", "quadrupole_coupling_size_MHz": 9.34, "highest_NQR_line_MHz": 5.07}, "Ba2": {"Vzz_1e21_V_per_m2": 2.7, "asymmetry": 0.22, "isotope": "137Ba", "quadrupole_coupling_size_MHz": 15.4, "highest_NQR_line_MHz": 7.76}, "Cr": {"Vzz_1e21_V_per_m2": -7.94, "asymmetry": 0.05, "isotope": "53Cr", "quadrupole_coupling_size_MHz": 28.8, "highest_NQR_line_MHz": 14.4}, "Hf": {"Vzz_1e21_V_per_m2": -4.76, "asymmetry": 0.29, "isotope": "177Hf", "quadrupole_coupling_size_MHz": 388, "highest_NQR_line_MHz": 82.4}, "O1": {"Vzz_1e21_V_per_m2": 0.68, "asymmetry": 0.3, "Vzz_axis": "at 16° to its shortest bond (to Hf)", "isotope": "17O", "quadrupole_coupling_size_MHz": 0.421, "highest_NQR_line_MHz": 0.124}, "O2": {"Vzz_1e21_V_per_m2": 0.75, "asymmetry": 0.6, "Vzz_axis": "at 28° to its shortest bond (to Hf)", "isotope": "17O", "quadrupole_coupling_size_MHz": 0.467, "highest_NQR_line_MHz": 0.132}, "O3": {"Vzz_1e21_V_per_m2": 4.4, "asymmetry": 0.0, "Vzz_axis": "along its bonds to Cr and Hf", "isotope": "17O", "quadrupole_coupling_size_MHz": 2.72, "highest_NQR_line_MHz": 0.817}, "O4": {"Vzz_1e21_V_per_m2": 4.08, "asymmetry": 0.88, "Vzz_axis": "along its bonds to Cr and Hf", "isotope": "17O", "quadrupole_coupling_size_MHz": 2.53, "highest_NQR_line_MHz": 0.681}}}, "structure": {"cell": {"a": 10.05, "b": 5.754, "c": 7.084, "beta": 90.65}, "sites": [["Ba", "2a", 0, 0, 0], ["Ba", "4i", 0.3328, 0, 0.6629], ["Cr", "2c", 0, 0, 0.5], ["Hf", "4i", 0.3329, 0, 0.1738], ["O", "2b", 0, 0.5, 0], ["O", "4e", 0.25, 0.25, 0], ["O", "4i", 0.1649, 0, 0.3397], ["O", "8j", 0.0779, 0.2379, 0.6578]], "relaxed_in": "r²SCAN+U (U = 1 eV on Cr)", "starting_structure": "a calculated one from the Alexandria database"}, "ground_state": {"method": "r²SCAN+U", "program": "dft", "energy_above_hull_meV_per_atom": 40, "magnetic_order": "antiferromagnetic"}, "notes_on_the_results": {"notes": ["By Löwdin's projections, O2's p orbital along the axis of Vzz holds 1.65 electrons, and the two across it 1.67 each on average; O3's p orbital along the axis of Vzz holds 1.60 electrons, and the two across it 1.69 each on average; O4's p orbital along the axis of Vzz holds 1.59 electrons, and the two across it 1.68 each on average. These counts move charge from anions to cations, so they compare only between sites with like neighbours, and to about 0.03 electron. In our tests an imbalance of under 0.2 electron followed the gradient poorly.", "Where the asymmetry is near 1, Vzz's sign and axis say little.", "The remaining notes are on the crystal's structure and ground state.", "The crystal's relaxation began in space group P-3m1 with 15 atoms in the primitive cell, and didn't keep that symmetry.", "The electrons with a U may settle in several states, and this is the lowest that a search found in this cell.", "In our tests on oxides of tetravalent or pentavalent Cr, so narrow a gap in r²SCAN with a U was typically a quarter of HSE06's. So it may be several times too narrow, though the only one that we could set against measurement was too wide."]}, "run_times": {"this_property": ["r²SCAN+U single point with electric field gradients (30 atoms, 120 k-points, spin-polarised): 35 s on 16 vCPUs (AMD EPYC).", "r²SCAN+U single point (30 atoms, 120 k-points, spin-polarised): 51 s on 16 vCPUs (AMD EPYC).", "Together these used 23 vCPU-minutes."]}}